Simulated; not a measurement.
{"property": "migration barrier, by several methods", "host": "AlN", "host_structure": "wurtzite", "defect": "interstitial Mo", "charge": 2, "unpaired_electrons": 2, "definition": "The highest point of the lowest path that was found on which the guest can travel without end in at least one direction, counted from the defect's lowest form (a form is a relaxed local minimum), at a fixed charge and spin. As for diffusion in equilibrium, the path needn't pass through that form, though a guest that starts there has to get out of it first. The guest may take a host atom's site while that atom stays beside it (within 3.3 Å for the lowest form, unless the path has a lower one, and about 4.7 Å on the way, or 0.3 Å more in the larger cell). It leaves out the energy to form the defect, and any trapping at others. That path is r²SCAN's, for travel within the (0 0 1) plane. A rough first look in r²SCAN tried the charges +6, +5, +4, +3 and +2. This one was taken as the lowest of those over part of the gap. It needn't be the stable one at a given Fermi level.", "in_every_method": "The structures are r²SCAN's, in fixed supercells on the host's r²SCAN lattice, and the other methods' values are at those. A method shares the doubts of those that it builds on. There is no zero-point, thermal or spin–orbit term, and the two functionals have no added dispersion term. The number of unpaired electrons is held. A charged cell has a uniform background, and no correction, which would nearly cancel in a barrier.", "check_against_measurements": "Only the two functionals were set against measurements of anything like this defect. The search can miss a lower form or path, which no later method would mend, and a measured barrier can include trapping or be along a harder direction.", "methods": [{"method": "r²SCAN", "program": "dft", "how": "Plane-wave PAW DFT, on the host's r²SCAN lattice, with the supercell fixed and all atoms free. Forms were relaxed from many starts and joined by climbing-image elastic bands, in r²SCAN at 420 eV, in 96 sites with one mean-value k-point. The search then went on from its low forms and hops in 300 sites with the Γ point. In all it took 188 relaxations and 201 bands in r²SCAN. r²SCAN's barrier is from single points on the deciding structures, at 520 eV with one mean-value k-point. Those runs were made earlier, and aren't among the times below.", "known_error": "It missed 10 loosely measured barriers of interstitials, most in nitrides, by 0.43 eV on average (at worst 1.15 too low).", "barrier_eV": 2.25}, {"method": "HSE06", "program": "dft", "how": "r²SCAN's value, plus the change from r²SCAN to HSE06 in self-consistent single points, in 96 sites at 520 eV with one mean-value k-point.", "known_error": "With its own structures it did about as well as r²SCAN on those.", "barrier_eV": 2.3}, {"method": "RPA+ on r²SCAN's orbitals", "program": "dft", "how": "r²SCAN's value, plus the change from r²SCAN to exact exchange with random-phase correlation and a local short-range correction, evaluated once on r²SCAN's orbitals. That is for the whole cell of 96 sites at 500 eV, without the cores' correlation, at the one k-point (½, ½, 0).", "known_error": "It wasn't checked on this sort of defect, and was no nearer than r²SCAN to other guests' measured barriers. Another k-point moved its change by up to 0.24 eV in a test with a small gap, and by 0.03 or less in four others.", "barrier_eV": 2.36, "each_run_with_its_scf": ["13.6 minutes on 32 vCPUs, with 22 GiB", "12.4 minutes on 32 vCPUs, with 22 GiB"]}, {"method": "RPA+ on HSE06's orbitals", "program": "dft", "how": "HSE06's value, plus the change from HSE06 to exact exchange with random-phase correlation and a local short-range correction, evaluated once on HSE06's orbitals. That is for the whole cell of 96 sites at 500 eV, without the cores' correlation, at the one k-point (½, ½, 0).", "known_error": "It wasn't checked on this sort of defect, and was no nearer than r²SCAN to other guests' measured barriers. Other k-points moved its change by up to 0.05 eV in five hops in Si and Ge.", "barrier_eV": 2.36, "each_run_with_its_scf": ["17.8 minutes on 32 vCPUs, with 34 GiB", "14.8 minutes on 32 vCPUs, with 34 GiB"]}, {"method": "CCSD(T) embedded in RPA+", "program": "dft", "how": "The value in RPA+ on HSE06's orbitals, plus the change when coupled cluster with singles, doubles and perturbative triples replaces it for a region around the defect, in the same cell and at the same k-point. It keeps about 8 to 11 virtual natural orbitals for each occupied one, with an MP2 correction for more. The rest of the crystal stays in RPA+.", "known_error": "It wasn't checked on this sort of defect, and was no nearer than r²SCAN to other guests' measured barriers. A larger region or more virtual orbitals moved it by up to 0.03 eV in five simple closed-shell hops.", "why_null": "It wasn't run, since a region of whole shells, with all the nearest neighbours of the atoms that change, would have over about 33 occupied orbitals, the limit that was set for these machines' memory.", "barrier_eV": null}], "structures": {"about": "r²SCAN's places in the smaller cell, in Å, of the atoms near the change, at the minimum and then at the saddle, where like atoms are paired by nearness. The saddle needn't lie beside the minimum, so the arrows needn't show a single hop, and an atom's periodic image may be nearer to the guest than the place that is shown.", "unit_cell_ang": [[3.107, 0.0, 0.0], [-1.553, 2.69, 0.0], [0.0, 0.0, 4.978]], "supercell_ang": [[0.0, 0.0, 9.957], [0.0, 10.762, 0.0], [-9.32, 5.381, 0.0]], "atoms": ["Mo 0.00 0.00 0.00 → -0.15 1.39 -0.44", "Al 0.00 1.67 -1.67 → 1.37 2.38 -2.16", "N 0.00 3.46 -1.51 → 0.04 3.52 -1.60", "N 1.61 0.60 -1.46 → 1.67 0.67 -1.54", "N -1.61 0.60 -1.46 → -1.70 0.60 -1.46", "N 3.06 3.33 -1.39 → 2.96 3.28 -1.45", "N 0.00 1.50 1.42 → 0.01 1.54 1.53", "N 0.00 1.56 -3.70 → 0.10 1.62 -3.80", "N 1.59 -1.11 1.09 → 1.56 -1.15 1.12", "N -1.59 -1.11 1.09 → -1.58 -1.15 1.12", "Al 0.00 3.51 -3.42 → -0.14 3.53 -3.56", "Al 1.78 -1.25 -0.92 → 1.51 -1.10 -0.79", "Al -1.78 -1.25 -0.92 → -1.58 -1.14 -0.78", "Al 1.65 0.60 -3.39 → 1.62 0.47 -3.56", "N 0.00 -1.97 -1.35 → -0.02 -2.02 -1.39", "Al 3.10 3.35 -3.29 → 3.23 3.42 -3.44", "Al 1.54 4.25 -0.80 → 1.51 4.40 -0.72", "Al 3.11 1.54 -0.79 → 3.21 1.47 -0.71", "N 1.59 4.28 -3.92 → 1.58 4.23 -3.88", "N 3.15 1.56 -3.87 → 3.10 1.59 -3.87", "Al -1.66 0.69 1.87 → -1.61 0.59 1.81", "Al 1.66 0.69 1.87 → 1.59 0.59 1.80", "Al -1.65 0.60 -3.39 → -1.55 0.67 -3.31", "Al 0.00 -2.07 1.72 → -0.01 -2.04 1.69", "Al 0.00 3.34 1.73 → -0.02 3.40 1.79", "Al -3.11 1.54 -0.79 → -3.17 1.55 -0.81", "Al -1.54 4.25 -0.80 → -1.54 4.22 -0.82"]}, "run_times": ["r²SCAN single point, in the DFT code, 2 runs (97 atoms): 12 to 14 s each on 16 vCPUs (AMD EPYC).", "HSE06 single point, in the DFT code, 2 runs (97 atoms): 54 to 87 s each on 16 vCPUs (AMD EPYC).", "RPA+ single point on r²SCAN's orbitals, in the DFT code, 2 runs (97 atoms): 748 to 819 s each on 32 vCPUs (AMD EPYC).", "RPA+ single point on HSE06's orbitals, in the DFT code, 2 runs (97 atoms): 887 to 1,067 s each on 32 vCPUs (AMD EPYC)."]}